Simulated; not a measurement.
{"series": "Core levels of the products of the adsorption of Si2Cl6 on bare oxides", "what_changes": "the oxide", "about": "These values are gathered from the members' own records, and the series may have further members that aren't given here. A pair of members is compared in the methods that have both. The methods disagree on it if two put it in opposite orders, each by more than any stated margin, and it's otherwise too close to tell if one is within that margin. Signs are counted likewise. A percentage is null where the mean size is within the margin. Agreement between methods doesn't show that they're right.", "quantities": [{"quantity": "Si 2p3/2 binding energy from the clean face's vacuum level, in eV", "methods_and_checks": ["Plane-wave PAW DFT in VASP 6.6.1, as the difference of total energies with and without a core hole, corrected on a surface for the hole's periodic images. Each functional takes the same structure, which r²SCAN+rVV10 in our DFT code relaxed, mostly from a learned potential's proposal. Each element's binding energies are tied to one measured line, so the functionals' agreement on their size shows little, and it's their changes between members that test them. The runs have a frozen core, and on our test molecules r²SCAN's 2p shifts of Al, Si, P and S were on average 6 to 7% larger than all-electron PySCF's, by up to 0.6 eV, and some metals' were off by as large a share or more. A small shift whose initial- and final-state parts nearly cancel can be off by a larger one. A member with unlike atoms of an element gives the sort that its note names. Unless the quantity names an element, that atom can be of another element from one member to the next, as the one that binds comes first. Outside metals each face has its own zero, its vacuum level, so a change of binding energy between faces includes that of their potentials, and spectra wouldn't show it as it stands. Members can differ in their site and coverage, and their own records have the known errors."], "members": [{"member": "bare α-Al₂O₃(0001)", "note": "2p3/2 of Si in Cl5Si2, bonded to 2 Cl and Si, and to 3 O of the surface; its sort is unchecked against measurements", "r²SCAN": 107.86, "HSE06": 107.98, "PBEsol": 107.67}, {"member": "bare Cu₂O(111)", "note": "2p3/2 of Si in Cl4Si2, bonded to 2 Cl and Si, and to O of the surface; its own record has a doubt; its sort is unchecked against measurements. Its energy was slow to settle, probably as electrons drifted into a level that the hole pulls down, so every functional's value may include some or all of that transfer.", "r²SCAN": 107.09, "HSE06": 107.28, "PBEsol": 107.01}, {"member": "bare β-Ga₂O₃(010)", "note": "2p3/2 of Si in Cl4Si2, bonded to 2 Cl and Si, and to O of the surface; the mean of 1 at 107.47 and 1 at 107.75 in r²SCAN; its sort is unchecked against measurements", "r²SCAN": 107.61, "HSE06": 107.7, "PBEsol": 107.5}, {"member": "bare monoclinic ZrO₂(-111)", "note": "2p3/2 of Si in Cl4Si2, bonded to 2 Cl and Si, and to O of the surface; its sort is unchecked against measurements", "r²SCAN": 107.8, "HSE06": 107.96, "PBEsol": 107.66}, {"member": "bare hexagonal La₂O₃(0001)", "note": "2p3/2 of Si in Cl4Si2, bonded to 2 Cl and Si, and to O of the surface; its own record has a doubt; its sort is unchecked against measurements. Its energy was slow to settle, as La₂O₃'s is without a hole too.", "r²SCAN": 106.69, "HSE06": 106.85, "PBEsol": 106.56}, {"member": "bare monoclinic HfO₂(-111)", "note": "2p3/2 of Si in Cl4Si2, bonded to 2 Cl and Si, and to O of the surface; its sort is unchecked against measurements", "r²SCAN": 108.02, "HSE06": 108.15, "PBEsol": 107.87}], "agreement": {"margin": 0.1, "all methods": {"on_each_member's_sign": {"agree": 6, "disagree": 0}, "on_each_pair's_order": {"agree": 14, "disagree": 0, "too_close_to_tell": 1}}, "HSE06 against r²SCAN": {"on_each_member's_sign": {"agree": 6, "disagree": 0}, "on_each_pair's_order": {"agree": 14, "disagree": 0, "too_close_to_tell": 1}, "mean_difference": 0.142, "mean_absolute_difference_as_percent_of_the_mean_size": 0.1, "mean_absolute_difference_in_changes_between_members_as_percent_of_their_mean_size": 7.1}, "PBEsol against r²SCAN": {"on_each_member's_sign": {"agree": 6, "disagree": 0}, "on_each_pair's_order": {"agree": 14, "disagree": 0, "too_close_to_tell": 1}, "mean_difference": -0.133, "mean_absolute_difference_as_percent_of_the_mean_size": 0.1, "mean_absolute_difference_in_changes_between_members_as_percent_of_their_mean_size": 7.4}}}, {"quantity": "shift from free Si2Cl6's Si bonded to 3 Cl and Si, in eV", "methods_and_checks": ["Plane-wave PAW DFT in VASP 6.6.1, as the difference of total energies with and without a core hole, corrected on a surface for the hole's periodic images. Each functional takes the same structure, which r²SCAN+rVV10 in our DFT code relaxed, mostly from a learned potential's proposal. Each element's binding energies are tied to one measured line, so the functionals' agreement on their size shows little, and it's their changes between members that test them. The runs have a frozen core, and on our test molecules r²SCAN's 2p shifts of Al, Si, P and S were on average 6 to 7% larger than all-electron PySCF's, by up to 0.6 eV, and some metals' were off by as large a share or more. A small shift whose initial- and final-state parts nearly cancel can be off by a larger one. A member with unlike atoms of an element gives the sort that its note names. Unless the quantity names an element, that atom can be of another element from one member to the next, as the one that binds comes first. Outside metals each face has its own zero, its vacuum level, so a change of binding energy between faces includes that of their potentials, and spectra wouldn't show it as it stands. Members can differ in their site and coverage, and their own records have the known errors."], "members": [{"member": "bare α-Al₂O₃(0001)", "note": "2p3/2 of Si in Cl5Si2, bonded to 2 Cl and Si, and to 3 O of the surface; counted from free Si2Cl6's Si bonded to 3 Cl and Si; its sort is unchecked against measurements", "r²SCAN": -1.32, "HSE06": -1.32, "PBEsol": -1.38}, {"member": "bare Cu₂O(111)", "note": "2p3/2 of Si in Cl4Si2, bonded to 2 Cl and Si, and to O of the surface; counted from free Si2Cl6's Si bonded to 3 Cl and Si; its own record has a doubt; its sort is unchecked against measurements. Its energy was slow to settle, probably as electrons drifted into a level that the hole pulls down, so every functional's value may include some or all of that transfer.", "r²SCAN": -2.1, "HSE06": -2.01, "PBEsol": -2.04}, {"member": "bare β-Ga₂O₃(010)", "note": "2p3/2 of Si in Cl4Si2, bonded to 2 Cl and Si, and to O of the surface; the mean of 1 at -1.71 and 1 at -1.44 in r²SCAN; counted from free Si2Cl6's Si bonded to 3 Cl and Si; its sort is unchecked against measurements", "r²SCAN": -1.57, "HSE06": -1.6, "PBEsol": -1.55}, {"member": "bare monoclinic ZrO₂(-111)", "note": "2p3/2 of Si in Cl4Si2, bonded to 2 Cl and Si, and to O of the surface; counted from free Si2Cl6's Si bonded to 3 Cl and Si; its sort is unchecked against measurements", "r²SCAN": -1.38, "HSE06": -1.34, "PBEsol": -1.39}, {"member": "bare hexagonal La₂O₃(0001)", "note": "2p3/2 of Si in Cl4Si2, bonded to 2 Cl and Si, and to O of the surface; counted from free Si2Cl6's Si bonded to 3 Cl and Si; its own record has a doubt; its sort is unchecked against measurements. Its energy was slow to settle, as La₂O₃'s is without a hole too.", "r²SCAN": -2.5, "HSE06": -2.44, "PBEsol": -2.49}, {"member": "bare monoclinic HfO₂(-111)", "note": "2p3/2 of Si in Cl4Si2, bonded to 2 Cl and Si, and to O of the surface; counted from free Si2Cl6's Si bonded to 3 Cl and Si; its sort is unchecked against measurements", "r²SCAN": -1.16, "HSE06": -1.15, "PBEsol": -1.18}], "agreement": {"margin": 0.1, "all methods": {"on_each_member's_sign": {"agree": 6, "disagree": 0}, "on_each_pair's_order": {"agree": 14, "disagree": 0, "too_close_to_tell": 1}}, "HSE06 against r²SCAN": {"on_each_member's_sign": {"agree": 6, "disagree": 0}, "on_each_pair's_order": {"agree": 14, "disagree": 0, "too_close_to_tell": 1}, "mean_difference": 0.0283, "mean_absolute_difference_as_percent_of_the_mean_size": 2.3, "mean_absolute_difference_in_changes_between_members_as_percent_of_their_mean_size": 8.8}, "PBEsol against r²SCAN": {"on_each_member's_sign": {"agree": 6, "disagree": 0}, "on_each_pair's_order": {"agree": 14, "disagree": 0, "too_close_to_tell": 1}, "mean_difference": 0.0, "mean_absolute_difference_as_percent_of_the_mean_size": 1.8, "mean_absolute_difference_in_changes_between_members_as_percent_of_their_mean_size": 8.0}}}, {"quantity": "Cl 2p3/2 binding energy from the clean face's vacuum level, in eV", "methods_and_checks": ["Plane-wave PAW DFT in VASP 6.6.1, as the difference of total energies with and without a core hole, corrected on a surface for the hole's periodic images. Each functional takes the same structure, which r²SCAN+rVV10 in our DFT code relaxed, mostly from a learned potential's proposal. Each element's binding energies are tied to one measured line, so the functionals' agreement on their size shows little, and it's their changes between members that test them. The runs have a frozen core, and on our test molecules r²SCAN's 2p shifts of Al, Si, P and S were on average 6 to 7% larger than all-electron PySCF's, by up to 0.6 eV, and some metals' were off by as large a share or more. A small shift whose initial- and final-state parts nearly cancel can be off by a larger one. A member with unlike atoms of an element gives the sort that its note names. Unless the quantity names an element, that atom can be of another element from one member to the next, as the one that binds comes first. Outside metals each face has its own zero, its vacuum level, so a change of binding energy between faces includes that of their potentials, and spectra wouldn't show it as it stands. Members can differ in their site and coverage, and their own records have the known errors."], "members": [{"member": "bare α-Al₂O₃(0001)", "note": "2p3/2 of Cl in Cl5Si2, bonded to Si, and to Al of the surface; the mean of 1 at 203.79 and 2 at 204.35 in r²SCAN; its sort is unchecked against measurements", "r²SCAN": 204.16, "HSE06": 204.13, "PBEsol": 204.17}, {"member": "bare Cu₂O(111)", "note": "2p3/2 of Cl, bonded to 2 Cu of the surface; its sort is unchecked against measurements", "r²SCAN": 203.04, "HSE06": 202.9, "PBEsol": 203.17}, {"member": "bare β-Ga₂O₃(010)", "note": "2p3/2 of Cl, bonded to 2 Ga of the surface; its sort is unchecked against measurements", "r²SCAN": 205.28, "HSE06": 205.29, "PBEsol": 205.26}, {"member": "bare monoclinic ZrO₂(-111)", "note": "2p3/2 of Cl, bonded to 2 Zr of the surface; its sort is unchecked against measurements", "r²SCAN": 203.26, "HSE06": 203.28, "PBEsol": 203.33}, {"member": "bare hexagonal La₂O₃(0001)", "note": "2p3/2 of Cl, bonded to 3 La of the surface; its own record has a doubt; its sort is unchecked against measurements. Its energy was slow to settle, as La₂O₃'s is without a hole too.", "r²SCAN": 202.43, "HSE06": 202.45, "PBEsol": 202.47}, {"member": "bare monoclinic HfO₂(-111)", "note": "2p3/2 of Cl, bonded to 2 Hf of the surface; its sort is unchecked against measurements", "r²SCAN": 203.47, "HSE06": 203.46, "PBEsol": 203.52}], "agreement": {"margin": 0.1, "all methods": {"on_each_member's_sign": {"agree": 6, "disagree": 0}, "on_each_pair's_order": {"agree": 15, "disagree": 0}}, "HSE06 against r²SCAN": {"on_each_member's_sign": {"agree": 6, "disagree": 0}, "on_each_pair's_order": {"agree": 15, "disagree": 0}, "mean_difference": -0.0217, "mean_absolute_difference_as_percent_of_the_mean_size": 0.0, "mean_absolute_difference_in_changes_between_members_as_percent_of_their_mean_size": 5.4}, "PBEsol against r²SCAN": {"on_each_member's_sign": {"agree": 6, "disagree": 0}, "on_each_pair's_order": {"agree": 15, "disagree": 0}, "mean_difference": 0.0467, "mean_absolute_difference_as_percent_of_the_mean_size": 0.0, "mean_absolute_difference_in_changes_between_members_as_percent_of_their_mean_size": 5.3}}}, {"quantity": "shift from free Si2Cl6's Cl bonded to Si, in eV", "methods_and_checks": ["Plane-wave PAW DFT in VASP 6.6.1, as the difference of total energies with and without a core hole, corrected on a surface for the hole's periodic images. Each functional takes the same structure, which r²SCAN+rVV10 in our DFT code relaxed, mostly from a learned potential's proposal. Each element's binding energies are tied to one measured line, so the functionals' agreement on their size shows little, and it's their changes between members that test them. The runs have a frozen core, and on our test molecules r²SCAN's 2p shifts of Al, Si, P and S were on average 6 to 7% larger than all-electron PySCF's, by up to 0.6 eV, and some metals' were off by as large a share or more. A small shift whose initial- and final-state parts nearly cancel can be off by a larger one. A member with unlike atoms of an element gives the sort that its note names. Unless the quantity names an element, that atom can be of another element from one member to the next, as the one that binds comes first. Outside metals each face has its own zero, its vacuum level, so a change of binding energy between faces includes that of their potentials, and spectra wouldn't show it as it stands. Members can differ in their site and coverage, and their own records have the known errors."], "members": [{"member": "bare α-Al₂O₃(0001)", "note": "2p3/2 of Cl in Cl5Si2, bonded to Si, and to Al of the surface; the mean of 1 at -2.67 and 2 at -2.11 in r²SCAN; counted from free Si2Cl6's Cl bonded to Si; its sort is unchecked against measurements", "r²SCAN": -2.3, "HSE06": -2.33, "PBEsol": -2.25}, {"member": "bare Cu₂O(111)", "note": "2p3/2 of Cl, bonded to 2 Cu of the surface; counted from free Si2Cl6's Cl bonded to Si; its sort is unchecked against measurements", "r²SCAN": -3.42, "HSE06": -3.57, "PBEsol": -3.26}, {"member": "bare β-Ga₂O₃(010)", "note": "2p3/2 of Cl, bonded to 2 Ga of the surface; counted from free Si2Cl6's Cl bonded to Si; its sort is unchecked against measurements", "r²SCAN": -1.17, "HSE06": -1.17, "PBEsol": -1.16}, {"member": "bare monoclinic ZrO₂(-111)", "note": "2p3/2 of Cl, bonded to 2 Zr of the surface; counted from free Si2Cl6's Cl bonded to Si; its sort is unchecked against measurements", "r²SCAN": -3.2, "HSE06": -3.18, "PBEsol": -3.1}, {"member": "bare hexagonal La₂O₃(0001)", "note": "2p3/2 of Cl, bonded to 3 La of the surface; counted from free Si2Cl6's Cl bonded to Si; its own record has a doubt; its sort is unchecked against measurements. Its energy was slow to settle, as La₂O₃'s is without a hole too.", "r²SCAN": -4.03, "HSE06": -4.01, "PBEsol": -3.95}, {"member": "bare monoclinic HfO₂(-111)", "note": "2p3/2 of Cl, bonded to 2 Hf of the surface; counted from free Si2Cl6's Cl bonded to Si; its sort is unchecked against measurements", "r²SCAN": -2.99, "HSE06": -3.0, "PBEsol": -2.9}], "agreement": {"margin": 0.1, "all methods": {"on_each_member's_sign": {"agree": 6, "disagree": 0}, "on_each_pair's_order": {"agree": 15, "disagree": 0}}, "HSE06 against r²SCAN": {"on_each_member's_sign": {"agree": 6, "disagree": 0}, "on_each_pair's_order": {"agree": 15, "disagree": 0}, "mean_difference": -0.025, "mean_absolute_difference_as_percent_of_the_mean_size": 1.3, "mean_absolute_difference_in_changes_between_members_as_percent_of_their_mean_size": 5.7}, "PBEsol against r²SCAN": {"on_each_member's_sign": {"agree": 6, "disagree": 0}, "on_each_pair's_order": {"agree": 15, "disagree": 0}, "mean_difference": 0.0817, "mean_absolute_difference_as_percent_of_the_mean_size": 2.9, "mean_absolute_difference_in_changes_between_members_as_percent_of_their_mean_size": 5.1}}}, {"quantity": "shift from the substrate's own line, of a surface atom that the species has changed, in eV", "methods_and_checks": ["Plane-wave PAW DFT in VASP 6.6.1, as the difference of total energies with and without a core hole, corrected on a surface for the hole's periodic images. Each functional takes the same structure, which r²SCAN+rVV10 in our DFT code relaxed, mostly from a learned potential's proposal. Each element's binding energies are tied to one measured line, so the functionals' agreement on their size shows little, and it's their changes between members that test them. The runs have a frozen core, and on our test molecules r²SCAN's 2p shifts of Al, Si, P and S were on average 6 to 7% larger than all-electron PySCF's, by up to 0.6 eV, and some metals' were off by as large a share or more. A small shift whose initial- and final-state parts nearly cancel can be off by a larger one. A member with unlike atoms of an element gives the sort that its note names. Unless the quantity names an element, that atom can be of another element from one member to the next, as the one that binds comes first. Outside metals each face has its own zero, its vacuum level, so a change of binding energy between faces includes that of their potentials, and spectra wouldn't show it as it stands. Members can differ in their site and coverage, and their own records have the known errors."], "members": [{"member": "bare α-Al₂O₃(0001)", "note": "2p3/2 of surface Al bonded to 3 O, and to Cl of the species; the mean of 1 at 0.12 and 1 at 0.63 in r²SCAN; its sort is unchecked against measurements", "r²SCAN": 0.37, "HSE06": 0.42, "PBEsol": 0.42}, {"member": "bare Cu₂O(111)", "note": "1s of surface O bonded to 3 Cu, and to Si of the species; the mean of 1 at 0.41 and 1 at 0.89 in r²SCAN; its own record has a doubt; its sort is unchecked against measurements. At least one line's energy was slow to settle, probably as electrons drifted into a level that the hole pulls down, so every functional's value may include some or all of that transfer.", "HSE06": 0.72, "PBEsol": 0.54}, {"member": "bare β-Ga₂O₃(010)", "note": "2p3/2 of surface Ga bonded to 3 O, and to Cl of the species; its sort is unchecked against measurements", "r²SCAN": 0.32, "HSE06": 0.32, "PBEsol": 0.33}, {"member": "bare monoclinic ZrO₂(-111)", "note": "3d5/2 of surface Zr bonded to 6 O, and to Cl of the species; its sort is unchecked against measurements", "r²SCAN": -0.01, "HSE06": -0.01, "PBEsol": -0.03}, {"member": "bare hexagonal La₂O₃(0001)", "note": "1s of surface O bonded to 3 La, and to Si of the species; its own record has a doubt; its sort is unchecked against measurements. Its energy was slow to settle, as La₂O₃'s is without a hole too.", "r²SCAN": 2.22, "HSE06": 2.29, "PBEsol": 2.0}, {"member": "bare monoclinic HfO₂(-111)", "note": "4f7/2 of surface Hf bonded to 6 O, and to Cl of the species; its sort is unchecked against measurements", "r²SCAN": 0.14, "HSE06": 0.17, "PBEsol": 0.12}]}]}